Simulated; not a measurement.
{"fragment": "CH2CCHC", "formula": "C4H3", "face": "θ-CuAl₂(101)", "about": "Part of a network of reactions for the thermal atomic layer deposition of CuAl2 on itself. The slab was cut from the crystal at rev-vdW-DF2's lattice (a = 6.044, c = 4.870 Å), and is 6.3 Å thick, with its lowest 42% of atoms held and Al and Cu outermost. In rev-vdW-DF2 its surface energy is 20% above that of the lowest face that was tried, (001), at chemical potentials midway between those of the film's equilibria with its two neighbouring solids. In rev-vdW-DF2's tests of this slab with Cl, CO and an adatom, a finer k-mesh than the energies' moved an energy of adsorption by up to 0.03 eV (2.5%), a wider cell (where the site was the same) by 0.01 eV (1.1%), and more held layers by 0.11 eV (10.4%), where the percentages are of those energies' mean size. By rev-vdW-DF2's static energies this ending would take up more Al even at the film's Al-poor limit, so a lone fragment here binds to a face that would probably be partly covered. The film is taken to be this form of the crystal, though it may grow in another, or be amorphous.", "method": "Plane-wave PAW DFT. rev-vdW-DF2 made the structures and vibrations, from starts that learned potentials proposed, and r²SCAN+rVV10, optB88-vdW and RPBE are single points on those structures. optB88-vdW is close kin to rev-vdW-DF2, so their agreement shows little, and RPBE has no dispersion, so it binds large fragments too weakly. A star marks what is adsorbed. Each fragment is alone in its cell on a clean face, where a film that grows is crowded and rough. Energies are electronic, with no zero-point energy unless they say so. The slab is Al48Cu24, with its lowest 30 atoms held, in a cell of 1.41 nm² by 22.5 Å, with a dipole correction. Its k-mesh is 2×2 shifted for structures and 3×3 shifted for energies, which are extrapolated from a Gaussian smearing of 0.2 eV. Each energy had a search for lower electronic states. rev-vdW-DF2's also tested for a magnet, and the other methods have spin only where it found one. Free molecules and solids were relaxed in rev-vdW-DF2 too, in cells and meshes of their own, and each method has one cutoff for them and the slab. Atoms count as bonded within 1.22 times the sum of their covalent radii plus 0.1 Å, and hollows of different stacking aren't told apart. Wavenumbers are with the slab held still, so by the reduced mass the stretch of a bond to one of its atoms is too low, by up to about half where that atom is much the lighter.", "search": "The learned potential PET-MAD relaxed 112 starts, which were made by docking it at random sites. It then tried 64 changes to the lowest. Another learned potential relaxed 144 more starts. DFT relaxed 5 of the proposed structures.", "known_errors": ["Against 9 binding energies of H, O and small molecules on Ru, Rh and Ir, derived from measurements, the mean absolute error was 0.33 eV (29% of the mean size) in rev-vdW-DF2, 0.49 (43%) in r²SCAN+rVV10, 0.33 (29%) in optB88-vdW and 0.29 (25%) in RPBE. In rev-vdW-DF2, all of them were too strong. RPBE's error is mostly that of NH₃ and two alkanes, which it binds too weakly or not at all. In rev-vdW-DF2, 7 differences between them of over 0.2 eV (0.61 on average) were 25% off, and 100% had the right sign. So rev-vdW-DF2 missed our pass mark (0.2 eV and 25%, with differences under 50% off and 85% right in sign). Trends between faces are barely tested. No measured case had a halogen, a precursor or a large ligand, or was on Mo or a compound.", "A random 75 early fragments were searched again, about three times as hard and from another seed. In rev-vdW-DF2 that found a state over 0.1 eV lower (3% of a mean formation energy) in 6 of them, by at most 0.8 eV. The larger ones among them had had about 50 to 65 starts on PET-MAD, where later ones have 112."], "first_starts_that_became_something_else_on_PET-MAD": {"cyclo[C(CH2)CCH]*": 6, "CH2CCCH*": 1, "[CH]1[C]2[CH2][C]12*": 1}, "formation_energy_eV": {"reaction": "4 CH4(g) → CH2CCHC* + 6.5 H2(g)", "rev-vdW-DF2": 5.53, "r²SCAN+rVV10": 6.03, "optB88-vdW": 5.44, "RPBE": 6.86, "range": "1.42 eV, 24% of their mean size (0.59 eV without RPBE)", "signs": "agree"}, "in_rev-vdW-DF2": {"bonded": "C to 3 Al; C to 1 Al and 1 Cu; C to 1 Cu", "bonds_to_the_slab_Å": {"C1–Al(s)": [1.99, 2.02, 2.12], "C4–Al(s)": [1.99], "C4–Cu(s)": [2.13], "C5–Cu(s)": [2.2]}, "own_bonds_Å": {"C1–C2": 1.42, "C2–H3": 1.11, "C2–C4": 1.44, "C4–C5": 1.4, "C5–H6": 1.09, "C5–H7": 1.1}, "bader_charge_e": -2.61, "bader_charges_e": {"C1": -1.76, "C2": -0.09, "H3": 0.01, "C4": -0.69, "C5": -0.15, "H6": 0.03, "H7": 0.04}, "work_function_eV": {"clean": 4.6, "with_it": 4.39}, "d_band_centre_of_the_bonded_atoms_when_clean_eV": -3.3, "largest_move_of_a_slab_atom_Å": 0.68, "wavenumbers_cm-1": "173 195 218 266 354 410 454 508 647 673 818 851 940 1141 1199 1259 1335 1452 2879 2998 3088", "poses_and_their_eV_above_it_on_the_structures_mesh": [["C to 3 Al; C to 1 Al and 1 Cu; C to 1 Cu", 0.0], ["C to 3 Al; C to 1 Al; C to 1 Al and 1 Cu; C to 1 Cu", 0.22], ["C to 2 Al and 1 Cu; C to 1 Cu; C to 1 Al", 0.28], ["C to 3 Al; C to 1 Al and 1 Cu; C to 1 Al", 0.36], ["C to 2 Al and 1 Cu; C to 1 Cu; C to 1 Al and 1 Cu; C to 1 Al", 0.44]], "structure_Å": "C1 0.00 0.00 0.14; C2 1.10 -0.02 1.04; H3 1.19 -0.88 1.73; C4 2.15 0.96 1.15; C5 3.32 0.61 1.85; H6 4.12 1.34 2.01; H7 3.34 -0.27 2.51; Al(s) 1.04 -0.16 -1.71; Al(s) -1.02 1.61 -0.46; Al(s) -1.05 -1.71 -0.11; Cu(s) 3.32 -0.24 -0.17; Al(s) 1.99 2.52 -0.08"}, "run_times": ["a search for a fragment's poses with the learned potential PET-MAD (79 atoms): 491 s on 16 vCPUs (AMD EPYC).", "relaxations with a learned potential, and not DFT (79 atoms): 41 s on one shared H100.", "rev-vdW-DF2 relaxation of a slab, 6 runs (72 to 79 atoms): 53 to 238 s each on 16 vCPUs (AMD EPYC, Intel Xeon).", "rev-vdW-DF2 single point on a slab, with a search for lower electronic states, 3 runs (72 to 79 atoms): 18 to 276 s each on 16 vCPUs (AMD EPYC, Intel Xeon).", "r²SCAN+rVV10 single point on a slab, with a search for lower electronic states, 2 runs (72 to 79 atoms): 152 to 172 s each on 16 vCPUs (AMD EPYC, Intel Xeon).", "optB88-vdW single point on a slab, with a search for lower electronic states, 2 runs (72 to 79 atoms): 28 to 141 s each on 16 vCPUs (AMD EPYC, Intel Xeon).", "RPBE single point on a slab, with a search for lower electronic states, 2 runs (72 to 79 atoms): 21 to 64 s each on 16 vCPUs (AMD EPYC, Intel Xeon).", "rev-vdW-DF2 force constants of an adsorbate by finite differences in the DFT code, 2 runs (79 atoms): 247 to 422 s each on 16 vCPUs (AMD EPYC, Intel Xeon)."]}